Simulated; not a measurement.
{"formula": "TlHgAsS3", "space_group": "Cmce", "property": "electric field gradients and quadrupole couplings", "method": {"name": "r²SCAN+rVV10", "program": "dft", "known_error": "These runs use's own PAW data, which differ from the ground state's."}, "notes": ["The gradients are for atoms at rest. Vzz is the tensor's principal value of largest size. A coupling is the size of eQVzz/h, for the isotope's tabulated quadrupole moment Q (Stone, IAEA, INDC(NDS)-0833, 2021). A site's number counts its element's sites in the structure's order.", "Spin–orbit coupling is left out, which can move the gradients at and beside Tl and Hg. In our tests it moved some heavy elements' by next to nothing, and Bi's in Bi₂Se₃ by over half.", "We haven't compared a gradient at Tl and Hg with measurement, so the known error doesn't cover it.", "The remaining notes are on the crystal's structure and ground state.", "The gap in r²SCAN+rVV10 is typically 20 to 30% too narrow, by our tests."], "caution": "Some of these results are doubtful; see the notes after them.", "values": {"sites": {"Tl": {"Vzz_1e21_V_per_m2": 11.1, "asymmetry": 0.78}, "Hg": {"Vzz_1e21_V_per_m2": -25.1, "asymmetry": 0.15, "Vzz_axis": "at 20° to its shortest bond (to S)", "isotope": "201Hg", "quadrupole_coupling_size_MHz": 235, "highest_NQR_line_MHz": 118}, "As": {"Vzz_1e21_V_per_m2": -19.3, "asymmetry": 0.09, "isotope": "75As", "quadrupole_coupling_size_MHz": 145, "highest_NQR_line_MHz": 72.6}, "S1": {"Vzz_1e21_V_per_m2": 13.5, "asymmetry": 0.21, "isotope": "33S", "quadrupole_coupling_size_MHz": 22.6, "highest_NQR_line_MHz": 11.4}, "S2": {"Vzz_1e21_V_per_m2": 13.6, "asymmetry": 0.84, "isotope": "33S", "quadrupole_coupling_size_MHz": 22.8, "highest_NQR_line_MHz": 12.7}}}, "structure": {"cell": {"a": 8.156, "b": 9.096, "c": 16.223}, "sites": [["Tl", "8f", 0, 0.1627, 0.0498], ["Hg", "8e", 0.25, 0.3313, 0.25], ["As", "8f", 0, 0.0768, 0.3917], ["S", "8f", 0, 0.1403, 0.2591], ["S", "16g", 0.2191, 0.0774, 0.606]], "relaxed_in": "r²SCAN+rVV10", "starting_structure": "a measured one from the Crystallography Open Database"}, "ground_state": {"method": "r²SCAN+rVV10", "program": "dft", "energy_above_hull_meV_per_atom": 1, "magnetic_order": "none"}, "notes_on_the_results": {"notes": ["Where the asymmetry is near 1, Vzz's sign and axis say little.", "The remaining notes are on the crystal's structure and ground state.", "Learned potentials relaxed some other structures of this formula and put them higher, and DFT didn't calculate them, so one may still be lower."]}, "run_times": {"this_property": ["r²SCAN+rVV10 single point with electric field gradients (24 atoms, 64 k-points): 52 s on 4 vCPUs (Intel Xeon)."]}}